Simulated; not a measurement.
{"formula": "CuSbS2", "space_group": "Pnma", "property": "relaxed structure and ground state", "method": {"name": "r²SCAN0", "program": "dft", "in_general": "The crystal is relaxed with density functional theory in a plane-wave PAW code, using r²SCAN0, a hybrid of r²SCAN with a quarter of exact exchange, with spin. DFT starts from a learned potential's guess (PET-MAD or PET-OMat) where that lies near the starting structure, and from the starting structure too where the guess goes far. A few collinear magnetic orders are tried wherever a moment survives, and the relaxation keeps the starting symmetry unless such an order lowers it. All this is at 0 K, for perfectly ordered crystals, without zero-point energy, spin–orbit coupling, a Hubbard U or long-range dispersion forces. Here r²SCAN relaxes each crystal first and searches its magnetic orders. r²SCAN0 then relaxes it again on a coarser k-mesh, and its energy is corrected to the usual mesh by the change that r²SCAN shows between the two. In HSE06, where we tested it, that leaves an error of about 2 meV per atom in an insulator, and up to 20 in a metal. Where both functionals give a crystal no moments and a gap of over 0.15 eV, and r²SCAN shows that the coarser mesh displaces its structure, that is corrected in the same way.", "caveats": ["Here k is in the reciprocal axes of the conventional cell. r²SCAN0 is meant for wide gaps. In our tests, those that it put under 5 eV were 0.8 eV too wide on average."]}, "values": {"volume_Å3_per_atom": 21.03, "density_g_per_cm3": 4.92, "formation_energy_eV_per_atom": -0.368, "band_gap_eV": 2.41, "least_direct_gap_eV": 2.42, "magnetic_order": "none"}, "structure": {"cell": {"a": 6.051, "b": 3.786, "c": 14.684}, "sites": [["Cu", "4c", 0.2462, 0.25, 0.1732], ["Sb", "4c", 0.2691, 0.25, 0.9317], ["S", "4c", 0.1283, 0.25, 0.3235], ["S", "4c", 0.3794, 0.25, 0.5978]], "relaxed_in": "r²SCAN0", "starting_structure": "a measured one from the Crystallography Open Database", "before_relaxation": {"space_group": "Pnma", "cell": {"a": 6.016, "b": 3.797, "c": 14.499}, "sites": [["Cu", "4c", 0.2463, 0.25, 0.1721], ["Sb", "4c", 0.2755, 0.25, 0.9364], ["S", "4c", 0.131, 0.25, 0.3213], ["S", "4c", 0.376, 0.25, 0.596]]}}, "measured": ["Measured at an unlisted temperature: a = 6.016 Å, b = 3.797 Å and c = 14.499 Å (Razmara et al., Mineralogical Magazine, 1997; COD 9009503). The relaxed volume is 1.6% larger. In the measured cell, the relaxed fractional coordinates put every atom within 0.08 Å of its measured place."], "notes_on_the_results": {"notes": ["Relaxed CuSbS₂: space group Pnma, 16 atoms in the primitive cell, 21.03 Å³ per atom, 4.92 g/cm³", "Neighbours: Cu has 4 S (1 at 2.31 and 3 at 2.32 Å) [CuS₄ tetrahedron]. Sb has 5 S (1 at 2.40, 2 at 2.55 and 2 at 3.22 Å) [SbS₃ trigonal pyramid; 1 more S at 3.72 Å]. S1 has 2 Cu at 2.31 and 2.32 Å and 2 Sb at 2.55 Å. S2 has 2 Cu at 2.32 Å and 3 Sb (1 at 2.40 and 2 at 3.22 Å). The shortest Cu–Sb distance is 3.55 Å, Cu–Cu 3.77 Å and Sb–Sb 3.79 Å.", "The strongest bonds, judged by their lengths, form layers, and the shortest contact between those is Sb–S at 3.22 Å.", "Formation energy: −0.368 eV per atom, from fcc Cu (space group Fm-3m), rhombohedral Sb (space group R-3m) and orthorhombic S₈ (space group Fddd).", "Magnetism: no moments. No lower state with moments came from a search in r²SCAN, or from a start with high spins in r²SCAN0.", "r²SCAN had relaxed the crystal to 20.99 Å³ per atom.", "Band gap (r²SCAN0): 2.41 eV, indirect, from the zone-boundary point k = (0, 0, 0.5) to a point near k = (0.19, 0, 0). At their nearest, the two edges' k-points lie 0.29 Å⁻¹ apart. The least direct gap is 2.42 eV, at a point near k = (0.15, 0, 0). On this structure r²SCAN's gap is 0.91 eV, from Γ to a point near k = (0.19, 0, 0), and its least direct gap is 0.95 eV. Here k is in the reciprocal axes of the conventional cell. r²SCAN0 is meant for wide gaps. In our tests, those that it put under 5 eV were 0.8 eV too wide on average."]}, "run_times": {"this_calculation": ["r²SCAN single point, 4 runs (16 atoms): from 8 s (24 k-points) to 31 s (24 k-points, spin-polarised) on 4 vCPUs (AMD EPYC), summing to 74 s.", "r²SCAN relaxation, 2 runs (16 atoms): 21 s (112 k-points, 2 steps) and 49 s (56 k-points, 13 steps) on 16 vCPUs.", "r²SCAN0 single point, 5 runs (16 atoms): from 72 s (24 k-points) to 3.2 min (24 k-points, spin-polarised) on 16 vCPUs (AMD EPYC), summing to 11 min.", "PBEsol+U single point (16 atoms, 8 k-points, spin-polarised): 15 s on 4 vCPUs (Intel Xeon).", "r²SCAN0 relaxation (16 atoms, 24 k-points, 9 steps): 11 min on 16 vCPUs (AMD EPYC).", "r²SCAN single point with band energies (16 atoms, 80 k-points, bands at 103 k-points): 13 s on 16 vCPUs (AMD EPYC).", "r²SCAN single point with band energies (16 atoms, 80 k-points, bands at 18 k-points): 16 s on 4 vCPUs (AMD EPYC).", "r²SCAN0 single point with band energies (16 atoms, 64 k-points, bands at 3 k-points): 2.5 min on 16 vCPUs (AMD EPYC).", "Together these used 7.1 vCPU-hours."]}}